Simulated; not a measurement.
{"formula": "CaLaInSn", "space_group": "Pmmm", "property": "orbital make-up of the electronic states", "method": {"name": "r²SCAN, with Löwdin's projections of the states", "program": "our DFT code", "known_error": "In our tests on 61 crystals, our DFT code and VASP agreed within 0.05 eV on a centre and 1 point on a share nine times in ten, but another choice of orbitals often changes a share by 10 to 60% of itself, and typically moves a centre by 0.1 eV, or by 0.3 for an early metal's d and 0.7 for a metal's p."}, "notes": ["Our DFT code projects the states on free atoms' orbitals, made orthogonal by Löwdin's method, and our own script averages over energy, so counts and shares are approximate.", "A shell's centre is the mean energy of the middle 80% of its filled states, over all its element's atoms, and its marks are the means around their 10% and 90% points. Its count includes its share of the bonds, so a formally empty shell has one too.", "Energies are from the Fermi level, and states are counted down to −12 eV, or −17 for La 5d, In 5s, In 5p, Sn 5s and Sn 5p. A shell may have gaps between its marks, so its centre is a mean and needn't be a level. Weight in a distant band can pull a mark far out, and the centre too.", "Densities of states are of both spins, and are converged to about 5%, except beside narrow peaks and in dips. Those at the Fermi level are averaged over about 0.1 eV, so beside a steep edge they take in its tail.", "The rest of the states lies in shells that aren't named, such as most elements' outer s, or in no orbital, as between the atoms. Most metals' empty p shells aren't projected on, so their neighbours' counts and shares take in part of that weight.", "The empty d shell of Ca is projected on for the shares, and not for the counts.", "The d shells of Ca and La are wide enough to take in part of the neighbours' states, so their weight in the filled states and at the Fermi level can be too high.", "The f shell of La is empty in the free atom, so its count is mixed in from other states, and its weight in the filled states and at the Fermi level depends much on the projection.", "These states are calculated without spin–orbit coupling, which would split In 5p and Sn 5p."], "values": {"filled_shells": {"La 5d": {"electrons_per_atom": 2.4, "centre_eV": -2.03, "lower_mark_eV": -6.0, "upper_mark_eV": -0.4}, "La 4f": {"electrons_per_atom": 0.2, "centre_eV": -1.09, "lower_mark_eV": -3.5, "upper_mark_eV": -0.2}, "In 5s": {"electrons_per_atom": 1.4, "centre_eV": -5.3, "lower_mark_eV": -6.7, "upper_mark_eV": -2.5}, "In 5p": {"electrons_per_atom": 2.2, "centre_eV": -1.74, "lower_mark_eV": -4.8, "upper_mark_eV": -0.5}, "Sn 5s": {"electrons_per_atom": 1.5, "centre_eV": -7.21, "lower_mark_eV": -7.9, "upper_mark_eV": -4.4}, "Sn 5p": {"electrons_per_atom": 3.1, "centre_eV": -1.93, "lower_mark_eV": -4.0, "upper_mark_eV": -0.8}}, "states_at_the_fermi_level_per_eV_per_atom": 0.42, "mean_states_per_eV_per_atom_in_ranges_from_the_fermi_level": {"−1.5 to 0 eV": 0.58, "−0.3 to 0 eV": 0.4, "0 to 0.3 eV": 0.53, "0 to 1.5 eV": 0.77}, "shares_at_the_fermi_level_percent": {"La 5d": 34, "In 5p": 20, "Sn 5p": 16, "Ca 3d": 13, "La 4f": 7, "In 5s": 3, "Sn 5s": 2, "the rest": 7}, "states_at_the_fermi_level_per_eV_per_atom_of_its_element": {"Ca 3d": 0.21, "La 5d": 0.56, "La 4f": 0.11, "In 5s": 0.042, "In 5p": 0.34, "Sn 5s": 0.031, "Sn 5p": 0.27}}, "structure": {"cell": {"a": 4.546, "b": 5.067, "c": 5.123}, "sites": [["Ca", "1a", 0, 0, 0], ["La", "1g", 0, 0.5, 0.5], ["In", "1f", 0.5, 0.5, 0], ["Sn", "1d", 0.5, 0, 0.5]], "relaxed_in": "r²SCAN", "starting_structure": "a calculated one from the Alexandria database"}, "ground_state": {"method": "r²SCAN", "program": "our DFT code", "energy_above_hull_meV_per_atom": 94, "magnetic_order": "none"}, "notes_on_the_results": {"notes": ["Within 1.5 eV of the Fermi level the density of states, per eV and atom and averaged over about 0.1 eV, is highest (1.44) at the upper end of that range. Within 1.5 eV of the Fermi level it is lowest (0.38) at −0.10 eV."]}, "run_times": {"this_property": ["Our DFT code, r²SCAN single point with density of states, 2 runs (4 atoms, 392 k-points, 2,535-point k-mesh for the density of states): 41 to 43 s each on 4 vCPUs (AMD EPYC).", "Of these, the runs added for the analysis of the shells (methods run: r²SCAN) used 2.9 vCPU-minutes.", "Of these, the runs added for the analysis of the Fermi level (methods run: r²SCAN) used 2.7 vCPU-minutes.", "A calculation may also rest on runs that weren't added for it."]}}